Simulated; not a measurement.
{"formula": "K2SrCdSb2", "space_group": "Pmc2_1", "property": "dielectric response", "method": {"name": "r²SCAN perturbation theory for the field, and r²SCAN+rVV10 finite displacements for the vibrations, at 0 K", "program": "dft", "known_error": "In our tests against measurements, in r²SCAN, electronic permittivities of main-group and closed-shell compounds were typically 4% too high (65 crystals), and static ones under 20 were 4% off (85, mostly measured at room temperature)."}, "notes": ["In our tests on crystals that have gaps under 1.5 eV and no Pb or Bi, the electronic permittivity was up to 40% off.", "The indices and the reflectance, at normal incidence, hold well below the gap and above the vibrations, and the polarisability is by Clausius and Mossotti's relation. A single permittivity is a mean over directions, and the single index and the reflectance follow from the mean electronic permittivity. The principal indices are listed lowest first, and the birefringence is their spread.", "Tensors have x along a and y in the plane of a and b, and a Born tensor is that of the atom at its site's listed position, with a row for each direction of the field. An element's sites are numbered in the structure's order.", "The listed frequencies are harmonic, at Γ and transverse, with each degenerate set given once. Stability away from Γ wasn't calculated.", "The static permittivity is for a cell that keeps its shape, so it leaves out any part from a piezoelectric strain.", "The values leave out spin–orbit coupling.", "The remaining notes are on the crystal's structure and ground state.", "Without spin–orbit coupling, a narrow gap in r²SCAN+rVV10 of a compound of Sb, Te, Hg or Tl can be too wide as well as too narrow.", "With spin–orbit coupling a gap in r²SCAN+rVV10 is usually too narrow, so it needn't be nearer the real one than the gap without."], "caution": "Some of these results are doubtful; see the notes after them.", "structure": {"cell": {"a": 4.942, "b": 9.827, "c": 8.185}, "sites": [["K", "2a", 0, 0.1616, 0], ["K", "2b", 0.5, 0.0761, 0.3141], ["Sr", "2a", 0, 0.4544, 0.343], ["Cd", "2b", 0.5, 0.3241, 0.6884], ["Sb", "2a", 0, 0.1844, 0.5904], ["Sb", "2b", 0.5, 0.3898, 0.0576]], "relaxed_in": "r²SCAN+rVV10", "starting_structure": "a calculated one from the Materials Project"}, "values": {"static_permittivity": 14.5, "electronic_permittivity": 8.62, "ionic_permittivity": 5.86, "refractive_index": 2.94, "principal_refractive_indices": [2.699, 3.03, 3.063], "birefringence": 0.364, "reflectance_below_the_gap": 0.242, "electronic_polarisability_Å3_per_formula_unit": 34.0, "static_permittivity_tensor": [[14.6, 0, 0], [0, 12.9, 0], [0, 0, 15.9]], "electronic_permittivity_tensor": [[9.38, 0, 0], [0, 7.28, 0], [0, 0, 9.18]], "born_charges_e": [{"site": "K1", "mean": 0.9, "tensor": [[0.68, 0, 0], [0, 1.15, -0.07], [0, -0.18, 0.86]]}, {"site": "K2", "mean": 1.21, "tensor": [[1.0, 0, 0], [0, 1.61, 0.3], [0, 0.04, 1.0]]}, {"site": "Sr", "mean": 1.94, "tensor": [[2.31, 0, 0], [0, 1.09, -0.25], [0, -0.18, 2.41]]}, {"site": "Cd", "mean": 1.84, "tensor": [[2.34, 0, 0], [0, 1.27, 0.3], [0, -0.29, 1.89]]}, {"site": "Sb1", "mean": -2.96, "tensor": [[-3.55, 0, 0], [0, -2.74, -0.18], [0, 0.23, -2.59]]}, {"site": "Sb2", "mean": -2.92, "tensor": [[-2.8, 0, 0], [0, -2.37, -0.28], [0, -0.2, -3.58]]}], "infrared_active_frequencies_cm-1": [53, 54, 63, 67, 70, 77, 78, 83, 85, 90, 94, 105, 105, 107, 111, 112, 115, 116, 124, 130, 132, 139, 141, 144, 145, 157, 159], "permittivity_that_each_adds": [0.03, 0.07, 0.14, 0.01, 0.1, 0.02, 0.05, 0.11, 1.2, 0.03, 0.0, 0.23, 0.06, 0.05, 0.02, 1.43, 0.1, 0.23, 1.42, 0.14, 0.0, 0.07, 0.09, 0.03, 0.05, 0.0, 0.17], "other_optical_frequencies_cm-1": [51, 78, 92, 105, 126, 135], "highest_polar_longitudinal_frequency_cm-1": 168}, "ground_state": {"method": "r²SCAN+rVV10", "program": "dft", "energy_above_hull_meV_per_atom": 0, "magnetic_order": "none"}, "notes_on_the_results": {"notes": ["The least direct gap is only 0.70 eV in r²SCAN+rVV10, whose gaps are usually too narrow, so the electronic permittivity and the figures that grow with it may be too large. In our tests r²SCAN's ε∞ was 7% above measurement in GaAs, but 29% in Cu₂O, whose band edge has d states.", "Of the 5.86 that the ions add to the mean permittivity, 1.43 comes from the vibration at 112 cm⁻¹ (kinetic energy 49% Sr and 45% Sb), 1.42 from that at 124 cm⁻¹ (51% Sb, 31% Cd and 16% K) and 1.20 from that at 85 cm⁻¹ (77% K and 19% Sb). The lowest vibration that adds 0.1 or more is at 63 cm⁻¹ (50% Cd, 24% K, 14% Sr and 12% Sb), and adds 0.14. The polar vibrations' mean frequency, weighted by what each adds and taken over inverse squares, is 101 cm⁻¹.", "The lowest optical vibration's kinetic energy is 50% Sb and 41% Cd, and the highest one's 83% K and 10% Sr."]}, "run_times": {"this_property": ["r²SCAN+rVV10 finite-difference Γ-point phonons with their ground state (12 atoms, 108 k-points): 6.0 min on 16 vCPUs (Intel Xeon).", "r²SCAN DFPT permittivity and Born charges with their ground state (12 atoms, 108 k-points, further k-points of its own for the field's response): 3.7 min on 16 vCPUs (Intel Xeon).", "Together these used 2.6 vCPU-hours."]}}